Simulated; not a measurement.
{"formula": "La2RuAuIn", "space_group": "P2_1/m", "property": "Mössbauer parameters", "of": {"nucleus": "197Au"}, "method": {"name": "r²SCAN", "program": "dft", "known_error": "Those of linear gold(I) were 11 to 38% too small, and those of square-planar gold(III) up to 1.9 mm/s off, most of all where the measured one is near zero."}, "notes": ["Spin–orbit coupling is left out, which can move the gradients at and beside Au and In. In our tests it moved some heavy elements' by next to nothing, and Bi's in Bi₂Se₃ by over half.", "Where the asymmetry is near 1, the signs and Vzz's axis say little.", "The line was fitted to shifts from −1.47 to +2.45 mm/s, so one outside that range may be further off."], "values": {"sites": {"Au": {"isomer_shift_mm_per_s": null, "quadrupole_splitting_mm_per_s": 2.5, "Vzz_1e21_V_per_m2": 20.7, "asymmetry": 0.96, "Vzz_axis": "at 85° to its shortest bond (to In)"}}}, "structure": {"cell": {"a": 7.962, "b": 4.134, "c": 8.288, "beta": 109.49}, "sites": [["La", "2e", 0.0385, 0.25, 0.2382], ["La", "2e", 0.6472, 0.25, 0.3801], ["Ru", "2e", 0.1119, 0.25, 0.63], ["Au", "2e", 0.6709, 0.25, 0.7917], ["In", "2e", 0.3369, 0.25, 0.958]], "relaxed_in": "r²SCAN", "starting_structure": "a calculated one from the Alexandria database"}, "ground_state": {"method": "r²SCAN", "program": "dft", "energy_above_hull_meV_per_atom": 41, "magnetic_order": "none"}, "notes_on_the_results": {"notes": ["The parameters are for atoms at rest. Velocities are for the γ ray of 77.3 keV. The splitting has the sign of eQVzz, for the ground level's tabulated quadrupole moment Q of +547 mb (Stone, IAEA, INDC(NDS)-0833, 2021).", "At Au the isomer shift comes out as +6.84 mm/s.", "By Löwdin's projections in the DFT code, Au's d orbitals hold 9.61 electrons, and dxy + dx²−y² − (dxz + dyz)/2 − dz² is −0.01, with z along the axis of Vzz. These counts move charge from anions to cations, so they compare only between sites with like neighbours, and to about 0.03 electron. A positive imbalance makes Vzz more positive, but uneven p orbitals, which aren't counted, often outweigh it.", "The isomer shift is against a source in Pt, from the density at the nucleus by a straight line that is fitted to the measured shifts of 12 sites. It misses those by nearly a fifth of their range, so the shift isn't given as a value."]}, "run_times": {"this_property": ["r²SCAN single point with electric field gradients (10 atoms, 1,584 k-points): 1.8 min on 16 vCPUs (Intel Xeon).", "r²SCAN single point with electric field gradients on a coarser k-mesh as a check (10 atoms, 704 k-points): 4.2 min on 4 vCPUs (Intel Xeon).", "r²SCAN single point (10 atoms, 360 k-points): 21 s on 16 vCPUs (AMD EPYC).", "Together these used 52 vCPU-minutes."]}}